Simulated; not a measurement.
{"formula": "MnCu4Au", "space_group": "Pmmm", "property": "relaxed structure and formation energy", "method": {"name": "r²SCAN", "program": "dft", "known_error": "On magnetic metals in our tests, it missed measured formation enthalpies by 0.08 eV per atom and volumes by 2% on average. Its competing phases and elements may have used any of our builds. Put on one zero, their energies agreed within 0.13 meV per atom in nine of ten, but about one magnetic run in fifty ended in another state."}, "notes": ["A learned potential took the relaxation's first steps, and DFT finished it. No distortion of lower symmetry was looked for, except any that an order of spins or orbitals brings, so the crystal may be unstable against one.", "The values with spin–orbit coupling rest on a further run, with no atom moved and the spins started along c. All the others leave it out.", "The hull is built from a list of measured and predicted phases of these elements, in the same method. Most of those were relaxed by a learned potential and then loosely by DFT, which in a few left the potential's cell as it was.", "In our tests the cohesive energies of 22 transition metals missed by 0.4 eV per atom on average, and a compound carries its elements' errors in proportion.", "The states at the Fermi level are averaged over about 0.1 eV.", "A label such as Cu1 counts that element's sites, in the structure's order.", "The formation energy is relative to antiferromagnetic δ-Mn (lower in r²SCAN than its usual form), fcc Cu and fcc Au.", "Our list of phases has no other structure of this formula, so none was compared.", "r²SCAN can give a metal moments that are too large, or that the real one lacks, and can choose the wrong order."], "caution": "Some of these results are doubtful; see the notes after them.", "values": {"formation_energy_eV_per_atom": -0.02, "energy_above_hull_meV_per_atom": 95, "cohesive_energy_eV_per_atom": 3.73, "band_gap_eV": 0.0, "states_at_fermi_level_per_eV_per_atom": 0.33, "unenhanced_sommerfeld_coefficient_mJ_per_K2_per_mol_of_atoms": 0.77, "density_g_per_cm3": 10.68, "volume_Å3_per_atom": 13.11, "magnetic_order": "antiferromagnetic", "kind_of_order_is_decided_in_this_method": true, "net_moment_μB_per_formula_unit": 0.0, "formation_energy_with_spin_orbit_eV_per_atom": -0.025, "band_gap_with_spin_orbit_eV": 0.0, "states_at_fermi_level_with_spin_orbit_per_eV_per_atom": 0.33, "dimensions_of_bonding": 3, "is_polar": false, "nearest_neighbours_Å": {"Cu–Cu": 2.54, "Mn–Cu": 2.6, "Cu–Au": 2.68}, "neighbours": {"Mn": "10 Cu at 2.60 Å and 2 Mn at 2.75 Å [cuboctahedron]", "Cu1": "7 Cu (4 at 2.54, 2 at 2.75 and 1 at 3.03 Å), 1 Mn at 2.60 Å and 4 Au at 2.68 Å", "Cu2": "7 Cu (4 at 2.54, 1 at 2.72 and 2 at 2.75 Å), 4 Mn at 2.60 Å and 1 Au at 2.76 Å [cuboctahedron]", "Au": "10 Cu (8 at 2.68 and 2 at 2.76 Å) and 2 Au at 2.75 Å [cuboctahedron]"}, "lowest_mixture_of_other_formulas": [{"formula": "Cu", "share_of_atoms": 0.667}, {"formula": "MnAu", "space_group": "P4/mmm", "share_of_atoms": 0.333, "formation_energy_eV_per_atom": -0.345, "structure_is_from": "the Materials Project"}], "energy_above_that_mixture_meV_per_atom": 95}, "structure": {"cell": {"a": 2.752, "b": 3.471, "c": 8.236}, "sites": [["Mn", "1a", 0, 0, 0], ["Cu", "2q", 0, 0, 0.316], ["Cu", "2t", 0.5, 0.5, 0.1654], ["Au", "1h", 0.5, 0.5, 0.5]], "relaxed_in": "r²SCAN", "before_relaxation": {"source": "a calculated one from the Alexandria database", "space_group": "Pmmm", "cell": {"a": 2.824, "b": 3.418, "c": 8.371}, "sites": [["Mn", "1a", 0, 0, 0], ["Cu", "2q", 0, 0, 0.3136], ["Cu", "2t", 0.5, 0.5, 0.162], ["Au", "1h", 0.5, 0.5, 0.5]]}}, "notes_on_the_results": {"notes": ["In its magnetic order, a distortion shifts atoms by up to 0.03 Å, which is averaged out in the structure that is given."]}, "run_times": {"relaxation_and_ground_state": ["The learned potential PET-OMat, first guess at the structure, which DFT may not use (6 atoms): 9 s on 4 vCPUs (AMD EPYC).", "r²SCAN single point, 17 runs (spin-polarised): from 16 s (6 atoms, 420 k-points, light settings) to 93 s (6 atoms, 1,080 k-points) on 4 vCPUs (Intel Xeon), summing to 9.3 min.", "r²SCAN single point, 7 runs (spin-polarised): from 27 s (24 atoms, 120 k-points, light settings) to 65 s (24 atoms, 336 k-points) on 16 vCPUs (Intel Xeon), summing to 4.7 min.", "r²SCAN relaxation, 8 runs (spin-polarised): from 35 s (6 atoms, 480 k-points, 6 steps) to 1.9 min (24 atoms, 144 k-points, 6 steps) on 16 vCPUs (Intel Xeon), summing to 8.9 min.", "r²SCAN single point with band energies (24 atoms, 336 k-points, bands at 134 k-points, spin-polarised): 2.2 min on 16 vCPUs (Intel Xeon).", "r²SCAN single point with density of states (24 atoms, 81 k-points, 648-point k-mesh for the density of states, spin-polarised): 80 s on 16 vCPUs (Intel Xeon).", "r²SCAN+SOC single point with density of states (24 atoms, 81 k-points, 648-point k-mesh for the density of states): 3.8 min on 16 vCPUs (Intel Xeon).", "Together these used 6.2 vCPU-hours."]}}